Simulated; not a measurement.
{"subject": "A step of wet etching: the Ti–N bond of Ti(OH)₃–NHTi(OH)₃, attacked in water by HF₂⁻, with 3 further water molecules", "context": "The cluster is a free molecule that stands for one site of the oxidised surface of a nitride of Ti, with no lattice to hold it. A metal starts with at most four neighbours here, fewer than it has in many solids, and so may react far more easily than its film. Its levels include its uptake of water, which is taken to be fast, so they aren't like for like with a nonmetal's. It can take up only the case's own few waters, which it shares with any second metal, so it may still have too few. The etchant is met in buffered and dilute HF. Clusters and etchants are crossed systematically, so this needn't be a workable etch, and one step's rate isn't a film's etch rate.", "cluster_smiles": "[OH][Ti]([OH])([OH])[NH:2][Ti:1]([OH])([OH])[OH]", "etchant_smiles": "[F-:3].F", "numbered_atoms": "1 is the centre, 2 leaves it, and 3 or an atom like it attacks. Protons on N, O, S and halogens are free to move, so the names are of the starting forms.", "total_charge": -1, "method": {"search": "A learned potential (OrbMol-v2), with a correction for the solvent that we fitted to DFT, searched at random for the complexes, intermediates and saddles, with protons passing directly or by way of the other molecules. It kept only paths on which the named etchant breaks the named bond, though a water may bind the centre too, and which leave the cluster's other bonds whole. So an attack by another of the molecules, on another bond or on a capping group may be faster. It also left out structures with a further bridge to a metal, which can be much lower. Most of that search ran on a quicker network that we taught to copy the potential, which then refined the lowest. A second search tried more of the waters on each metal, and other ways of sharing them and their protons, at the minima and saddles of the likelier paths, and a third did so again at those that then seemed to decide the barrier. DFT converged those that seemed clearly lower, and ωB97M-V chose among them. B3LYP-D4 binds each of a metal's ligands about 10 kJ/mol more weakly than ωB97M-V. That, and its liking for H₃O⁺, were then allowed for in choosing those forms, the paths and the side wells. All structures are closed shells, so no path by way of radicals, or of the solid's own electrons and holes, was searched.", "structures_and_vibrations": "B3LYP-D4 in PySCF, in a C-PCM continuum of water with SMD's radii (but at least 2 Å for metals), then converged the lowest candidates, followed each saddle downhill to both its ends by relaxations in short steps, and gave the vibrations, by differences of its forces. Its basis is def2-SVP on H to F, and def2-TZVP on heavier atoms without the main groups' f functions, with diffuse functions on N, chalcogens and halogens. Every structure, vibration and energy here is from DFT or beyond. ", "energies": "Final energies are single points by PySCF, in the def2-TZVPD basis with density fitting, in SMD's continuum of water at 25 °C, with SMD18's radii for Br and I and at least 2 Å for each metal. Elements past Kr have def2's scalar-relativistic core potentials, and there is no other relativity, no spin–orbit coupling and no counterpoise correction. The second continuum is C-PCM, with 1.2 times the van der Waals radii (1.32 Å for H, and at least 2.4 Å for metals) and no surface tensions. The values in a vacuum are on the same structures. There most ions with two or more negative charges don't bind their last electrons, which only the basis holds in. CCSD(T) is a composite estimate of its basis limit in a vacuum, with ωB97M-V's solvation energy added: Hartree–Fock in quadruple zeta, MP2's correlation extrapolated from triple and quadruple zeta (both by PySCF), and Psi4's DLPNO-CCSD(T) less its local MP2 in triple zeta, with its normal cut-offs, but for a tight one on pairs and looser ones on triples. The bases are jun-cc-pV(n+d)Z for H, B to F and Al to Cl, cc-pwCVnZ for the d block, and aug-cc-pwCVnZ less its highest diffuse shell for the heavier p block, with core potentials from Cu on. The d block's outer cores and the heavier p block's d shells are correlated, and other cores are frozen. On 14 small reactions of ours, the local approximation was 0.014 eV (0.6% of their mean size) from canonical CCSD(T) on average, and at most 0.04 eV (3%), and bound every complex a little too weakly.", "charges_and_bond_orders": "Charges, Wiberg's bond orders (both in intrinsic atomic orbitals) and frontier levels are ωB97M-V's in SMD. Atoms are numbered by their lines in that point's own structure, and angles are in degrees.", "free_energies": "A free energy adds to each method's energy the zero-point and thermal terms of a rigid rotor and harmonic oscillator, with Grimme's free-rotor entropy for soft modes, at 1 mol/L. Each state is the lowest arrangement that was found for it, with no symmetry number or entropy of conformers, so values are for one bond. Changes of conformer and of hydrogen bonds, the moves of protons away from an intermediate's centre or within the reactants' and products' complexes, and a metal's uptake of water are all taken to be fast.", "barriers_and_rates": "The barrier is the largest rise in free energy along the path, from the separate reactants, their complex, or any intermediate that is reached before that rise's top. B3LYP-D4, with estimated thermal terms, judges which minima off the path are so reached. But where such a minimum seemed deep enough to raise the barrier, and its way in lay within about 30 kJ/mol of that top, ωB97M-V at 25 °C settles it for all methods. Every method's barrier is along the path that is lowest by ωB97M-V, which needn't be its own lowest. Rates are Eyring's, with no tunnelling or recrossing. The continuum is that of pure water at 25 °C at every temperature, which is a rough stand-in for a hot or concentrated bath, and its own entropy is counted in the energy. Bringing molecules together costs a gas's entropy here, so a barrier from the separate reactants probably grows too fast with temperature, by roughly 15 kJ/mol in 100 K, and these rates give no reliable activation energy."}, "known_errors": "These calculations missed their check against measurements, in every method. On 31 measured rates of molecules in water, ωB97M-V's barriers are 13 kJ/mol (17%) off on average, which is over a hundredfold in rate. It orders 49 of 53 clearly different pairs of molecules' rates rightly, but its differences are about as far off as the measured ones are large. Against 19 etch rates of Si, Ge and their compounds, each taken as one site's barrier, it's 27 kJ/mol (30%) off, and orders only 16 of 21 clear pairs rightly, so it doesn't predict selectivities. Its 22 activation energies are 30 kJ/mol (51%) too low on average. No molecule tested an oxidation, fluoride's attack on Si, or any bond of Si or Ge but Si–O, and nothing tested HfO₂, ZrO₂, a low-k film or any III–V compound but AlN. For metals, ωB97M-V's barriers are 15 kJ/mol (29%) too low on average for eight exchanges on dissolved Al and Ga. Against nine etch rates of metals' oxides they are 44 (54%) too low, and order only 8 of 14 clear pairs rightly. In our own tests, three new searches in place of the one, with an earlier and less thorough way of following them up, moved 102 barriers by 4 kJ/mol (6%) on average, 13 of them by over 10, and by at most 26. Converging and vibrating the structures again in a triple-zeta basis on every atom moved 21 smaller cases' barriers by 1.2 kJ/mol (1.4%) on average, and by at most 4. The forces leave out the grid's response. Adding it, on a finer grid, moved 34 structures' free energies by 0.3 kJ/mol on average (0.4% of a typical barrier), and by at most 3.", "separate_reactants": {"about": "The zero of every level is the cluster alone at 1 mol/L, and the etchant together with its waters at 1 mol/L, each in the continuum. The cluster's form has NH₂(Ti)(Ti) and O(Ti) in place of the named form's NH(Ti)(Ti) and OH(Ti), since none was found that is clearly lower by ωB97M-V. Its metal has taken up no more water there, so the other levels include any that it then binds. The etchant's waters are arranged as in a further search, for forms with fewer hydrogen bonds, whose softer vibrations lower the free energy. ", "cluster": {"centre": "Ti6", "centre's_charge": 1.41, "centre's_neighbours": [{"atoms": "Ti6–N5", "group": "NH₂(Ti), which leaves", "length_ang": 2.113, "bond_order": 0.47, "charge": -0.95, "hydrogen_bonds_accepted": 0}, {"atoms": "Ti6–O7", "group": "OH", "length_ang": 1.856, "bond_order": 0.87, "charge": -0.85, "hydrogen_bonds_accepted": 0, "angle_from_the_leaving_atom": 108}, {"atoms": "Ti6–O8", "group": "O", "length_ang": 1.656, "bond_order": 1.83, "charge": -0.77, "hydrogen_bonds_accepted": 0, "angle_from_the_leaving_atom": 107}, {"atoms": "Ti6–O9", "group": "OH", "length_ang": 1.886, "bond_order": 0.77, "charge": -0.84, "hydrogen_bonds_accepted": 1, "angle_from_the_leaving_atom": 105}], "highest_filled_eV": -11.114, "lowest_empty_eV": 0.473}, "etchant_with_its_waters": {"molecules": "HF₂⁻ + 3 H₂O", "highest_filled_eV": -11.33, "imaginary_modes_counted_as_real_per_cm": ["52i"]}}, "mechanism": "binding first: the metal takes a new group, beside its waters or in place of one, and the bond breaks afterwards", "lowest_path_found": [{"point": "the reactants' complex", "molecules": "Ti₂H₁₄NO₉⁺ + 2 F⁻", "free_energy_at_25_C_kJ_per_mol": {"ωB97M-V": -16.6, "PBE0-D3(BJ)": -5.1, "r²SCAN-D4": -22.1, "LC-ωPBE-D3(BJ)": -14.2, "ωB97M-V in C-PCM": -33.4}, "energy_without_thermal_terms_by_ωB97M-V_kJ_per_mol": -124.0, "centre": "Ti6", "centre's_charge": 1.4, "centre's_neighbours": [{"atoms": "Ti6–N5", "group": "NH₂(Ti), which leaves", "length_ang": 2.12, "bond_order": 0.48, "charge": -0.97, "hydrogen_bonds_accepted": 0}, {"atoms": "Ti6–O7", "group": "OH₂", "length_ang": 2.077, "bond_order": 0.4, "charge": -0.72, "hydrogen_bonds_accepted": 0, "angle_from_the_leaving_atom": 86}, {"atoms": "Ti6–O8", "group": "O", "length_ang": 1.652, "bond_order": 1.89, "charge": -0.71, "hydrogen_bonds_accepted": 0, "angle_from_the_leaving_atom": 115}, {"atoms": "Ti6–O9", "group": "OH", "length_ang": 1.881, "bond_order": 0.8, "charge": -0.85, "hydrogen_bonds_accepted": 1, "angle_from_the_leaving_atom": 129}, {"atoms": "Ti6–O12", "group": "OH₂", "length_ang": 2.127, "bond_order": 0.34, "charge": -0.73, "hydrogen_bonds_accepted": 0, "angle_from_the_leaving_atom": 79}]}, {"point": "saddle 1", "what": "Between the two ends of its descents, Ti6–F10 forms.", "unstable_mode_per_cm": "157i", "that_mode_mostly_changes": ["Ti6–F10"], "free_energy_at_25_C_kJ_per_mol": {"ωB97M-V": -14.1, "PBE0-D3(BJ)": 7.2, "r²SCAN-D4": -20.7, "LC-ωPBE-D3(BJ)": -1.3, "ωB97M-V in C-PCM": -31.9}, "energy_without_thermal_terms_by_ωB97M-V_kJ_per_mol": -109.6, "centre": "Ti6", "centre's_charge": 1.39, "centre's_neighbours": [{"atoms": "Ti6–N5", "group": "NH₂(Ti), which leaves", "length_ang": 2.123, "bond_order": 0.51, "charge": -0.93, "hydrogen_bonds_accepted": 0}, {"atoms": "Ti6–O7", "group": "O", "length_ang": 1.653, "bond_order": 1.9, "charge": -0.71, "hydrogen_bonds_accepted": 0, "angle_from_the_leaving_atom": 101}, {"atoms": "Ti6–O8", "group": "OH₂", "length_ang": 2.239, "bond_order": 0.27, "charge": -0.72, "hydrogen_bonds_accepted": 0, "angle_from_the_leaving_atom": 162}, {"atoms": "Ti6–O9", "group": "OH", "length_ang": 1.897, "bond_order": 0.79, "charge": -0.84, "hydrogen_bonds_accepted": 1, "angle_from_the_leaving_atom": 91}, {"atoms": "Ti6–F10", "group": "F", "length_ang": 2.39, "bond_order": 0.16, "charge": -0.71, "hydrogen_bonds_accepted": 1, "angle_from_the_leaving_atom": 97}, {"atoms": "Ti6–O13", "group": "OH₂", "length_ang": 2.172, "bond_order": 0.32, "charge": -0.76, "hydrogen_bonds_accepted": 0, "angle_from_the_leaving_atom": 84}]}, {"point": "intermediate 1", "what": "an intermediate with the bond whole, and a new group other than water on the metal", "molecules": "Ti₂H₁₂NO₈F + F⁻ + H₂O", "free_energy_at_25_C_kJ_per_mol": {"ωB97M-V": -49.4, "PBE0-D3(BJ)": -32.5, "r²SCAN-D4": -51.9, "LC-ωPBE-D3(BJ)": -44.2, "ωB97M-V in C-PCM": -64.0}, "energy_without_thermal_terms_by_ωB97M-V_kJ_per_mol": -148.4, "centre": "Ti6", "centre's_charge": 1.41, "centre's_neighbours": [{"atoms": "Ti6–N5", "group": "NH₂(Ti), which leaves", "length_ang": 2.146, "bond_order": 0.45, "charge": -0.94, "hydrogen_bonds_accepted": 0}, {"atoms": "Ti6–O7", "group": "O", "length_ang": 1.659, "bond_order": 1.84, "charge": -0.76, "hydrogen_bonds_accepted": 0, "angle_from_the_leaving_atom": 105}, {"atoms": "Ti6–O9", "group": "OH", "length_ang": 1.931, "bond_order": 0.68, "charge": -0.86, "hydrogen_bonds_accepted": 1, "angle_from_the_leaving_atom": 87}, {"atoms": "Ti6–F10", "group": "F", "length_ang": 1.891, "bond_order": 0.59, "charge": -0.62, "hydrogen_bonds_accepted": 0, "angle_from_the_leaving_atom": 144}, {"atoms": "Ti6–O14", "group": "OH₂", "length_ang": 2.132, "bond_order": 0.34, "charge": -0.76, "hydrogen_bonds_accepted": 0, "angle_from_the_leaving_atom": 83}]}, {"point": "saddle 2", "what": "Between the two ends of its descents, Ti6–F11 forms.", "unstable_mode_per_cm": "85i", "that_mode_mostly_changes": ["Ti6–F11"], "free_energy_at_25_C_kJ_per_mol": {"ωB97M-V": -32.1, "PBE0-D3(BJ)": -21.7, "r²SCAN-D4": -43.2, "LC-ωPBE-D3(BJ)": -22.5, "ωB97M-V in C-PCM": -49.0}, "energy_without_thermal_terms_by_ωB97M-V_kJ_per_mol": -129.8, "centre": "Ti6", "centre's_charge": 1.42, "centre's_neighbours": [{"atoms": "Ti6–N5", "group": "NH₂(Ti), which leaves", "length_ang": 2.193, "bond_order": 0.4, "charge": -0.93, "hydrogen_bonds_accepted": 0}, {"atoms": "Ti6–O7", "group": "O", "length_ang": 1.665, "bond_order": 1.78, "charge": -0.71, "hydrogen_bonds_accepted": 1, "angle_from_the_leaving_atom": 97}, {"atoms": "Ti6–O8", "group": "OH", "length_ang": 1.888, "bond_order": 0.81, "charge": -0.88, "hydrogen_bonds_accepted": 0, "angle_from_the_leaving_atom": 87}, {"atoms": "Ti6–O9", "group": "OH₂", "length_ang": 2.166, "bond_order": 0.31, "charge": -0.74, "hydrogen_bonds_accepted": 0, "angle_from_the_leaving_atom": 88}, {"atoms": "Ti6–F10", "group": "F", "length_ang": 1.906, "bond_order": 0.57, "charge": -0.6, "hydrogen_bonds_accepted": 1, "angle_from_the_leaving_atom": 155}, {"atoms": "Ti6–F11", "group": "F", "length_ang": 2.862, "bond_order": 0.06, "charge": -0.69, "hydrogen_bonds_accepted": 3, "angle_from_the_leaving_atom": 73}]}, {"point": "intermediate 2", "what": "an intermediate with the bond whole, and a new group other than water on the metal", "molecules": "Ti₂H₁₀NO₇F₂⁻ + 2 H₂O", "free_energy_at_25_C_kJ_per_mol": {"ωB97M-V": -78.7, "PBE0-D3(BJ)": -57.3, "r²SCAN-D4": -80.0, "LC-ωPBE-D3(BJ)": -69.1, "ωB97M-V in C-PCM": -94.0}, "energy_without_thermal_terms_by_ωB97M-V_kJ_per_mol": -179.8, "centre": "Ti6", "centre's_charge": 1.44, "centre's_neighbours": [{"atoms": "Ti6–N5", "group": "NH₂(Ti), which leaves", "length_ang": 2.114, "bond_order": 0.48, "charge": -0.96, "hydrogen_bonds_accepted": 0}, {"atoms": "Ti6–O7", "group": "O", "length_ang": 1.658, "bond_order": 1.84, "charge": -0.75, "hydrogen_bonds_accepted": 0, "angle_from_the_leaving_atom": 105}, {"atoms": "Ti6–O9", "group": "OH₂", "length_ang": 2.117, "bond_order": 0.35, "charge": -0.74, "hydrogen_bonds_accepted": 0, "angle_from_the_leaving_atom": 85}, {"atoms": "Ti6–F10", "group": "F", "length_ang": 1.907, "bond_order": 0.56, "charge": -0.59, "hydrogen_bonds_accepted": 1, "angle_from_the_leaving_atom": 86}, {"atoms": "Ti6–F11", "group": "F", "length_ang": 1.885, "bond_order": 0.6, "charge": -0.62, "hydrogen_bonds_accepted": 0, "angle_from_the_leaving_atom": 145}]}, {"point": "saddle 3", "what": "Between the two ends of its descents, Ti6–N5 breaks.", "unstable_mode_per_cm": "38i", "that_mode_mostly_changes": ["N5–Ti6"], "free_energy_at_25_C_kJ_per_mol": {"ωB97M-V": -63.4, "PBE0-D3(BJ)": -47.0, "r²SCAN-D4": -70.6, "LC-ωPBE-D3(BJ)": -50.3, "ωB97M-V in C-PCM": -76.1}, "energy_without_thermal_terms_by_ωB97M-V_kJ_per_mol": -150.0, "centre": "Ti6", "centre's_charge": 1.43, "centre's_neighbours": [{"atoms": "Ti6–N5", "group": "NH₂(Ti), which leaves", "length_ang": 3.223, "bond_order": 0.04, "charge": -0.92, "hydrogen_bonds_accepted": 0}, {"atoms": "Ti6–O9", "group": "O", "length_ang": 1.656, "bond_order": 1.86, "charge": -0.74, "hydrogen_bonds_accepted": 0, "angle_from_the_leaving_atom": 174}, {"atoms": "Ti6–F10", "group": "F", "length_ang": 1.931, "bond_order": 0.5, "charge": -0.61, "hydrogen_bonds_accepted": 1, "angle_from_the_leaving_atom": 71}, {"atoms": "Ti6–F11", "group": "F", "length_ang": 1.907, "bond_order": 0.55, "charge": -0.6, "hydrogen_bonds_accepted": 1, "angle_from_the_leaving_atom": 72}, {"atoms": "Ti6–O12", "group": "OH₂", "length_ang": 2.158, "bond_order": 0.31, "charge": -0.73, "hydrogen_bonds_accepted": 0, "angle_from_the_leaving_atom": 87}, {"atoms": "Ti6–O14", "group": "OH", "length_ang": 1.93, "bond_order": 0.67, "charge": -0.86, "hydrogen_bonds_accepted": 1, "angle_from_the_leaving_atom": 78}]}, {"point": "the products' complex", "molecules": "TiH₉NO₅ + TiH₃O₃F₂⁻ + H₂O", "free_energy_at_25_C_kJ_per_mol": {"ωB97M-V": -131.9, "PBE0-D3(BJ)": -114.5, "r²SCAN-D4": -140.3, "LC-ωPBE-D3(BJ)": -122.8, "ωB97M-V in C-PCM": -152.0}, "energy_without_thermal_terms_by_ωB97M-V_kJ_per_mol": -237.9, "centre": "Ti6", "centre's_charge": 1.52, "centre's_neighbours": [{"atoms": "Ti6–N5", "group": "NH₃(Ti), which leaves", "length_ang": 5.834, "bond_order": 0, "charge": -0.79, "hydrogen_bonds_accepted": 0}, {"atoms": "Ti6–O7", "group": "OH", "length_ang": 1.919, "bond_order": 0.67, "charge": -0.88, "hydrogen_bonds_accepted": 1}, {"atoms": "Ti6–O8", "group": "O", "length_ang": 1.694, "bond_order": 1.54, "charge": -0.79, "hydrogen_bonds_accepted": 2}, {"atoms": "Ti6–O9", "group": "OH₂", "length_ang": 2.155, "bond_order": 0.31, "charge": -0.74, "hydrogen_bonds_accepted": 0}, {"atoms": "Ti6–F10", "group": "F", "length_ang": 1.867, "bond_order": 0.66, "charge": -0.59, "hydrogen_bonds_accepted": 0}, {"atoms": "Ti6–F11", "group": "F", "length_ang": 1.874, "bond_order": 0.62, "charge": -0.6, "hydrogen_bonds_accepted": 0}]}], "barrier": {"at_25_C_kJ_per_mol": {"ωB97M-V": 17.3, "PBE0-D3(BJ)": 12.3, "r²SCAN-D4": 9.4, "LC-ωPBE-D3(BJ)": 21.8, "ωB97M-V in C-PCM": 17.9}, "range_over_the_methods_kJ_per_mol": 12.4, "that_range_as_percent_of_ωB97M-V's_barrier": 72, "by_ωB97M-V_it_runs": "from intermediate 1 to saddle 2", "its_parts_by_ωB97M-V_kJ_per_mol": {"energy_in_a_vacuum": -25.2, "the_continuum": 43.8, "zero_point_energy": -2.6, "thermal_enthalpy": -2.3, "minus_T_times_entropy": 3.7}, "the_same_rise_by_the_structures'_B3LYP-D4_kJ_per_mol": 13.4}, "rates": [{"celsius": 25, "barrier_by_ωB97M-V_kJ_per_mol": 17.3, "log10_of_the_rate_per_second_with_1_mol_per_L_of_etchant": {"ωB97M-V": 9.8, "PBE0-D3(BJ)": 10.6, "r²SCAN-D4": 11.1, "LC-ωPBE-D3(BJ)": 9.0, "ωB97M-V in C-PCM": 9.7}}, {"celsius": 80, "barrier_by_ωB97M-V_kJ_per_mol": 18.1, "log10_of_the_rate_per_second_with_1_mol_per_L_of_etchant": {"ωB97M-V": 10.2, "PBE0-D3(BJ)": 9.8, "r²SCAN-D4": 11.5, "LC-ωPBE-D3(BJ)": 9.5, "ωB97M-V in C-PCM": 10.3}}], "net_reaction": {"about": "That bond's reaction with the neutral reagent, between separate molecules in the continuum with no explicit water, each at 1 mol/L but for water, which is pure. The form of [OH][Ti]([OH])([OH])[NH][Ti]([OH])([OH])[OH] that is used has NH₂(Ti)(Ti) and O(Ti) in place of the named form's NH(Ti)(Ti) and OH(Ti), since none was found that is clearly lower by ωB97M-V. The form of [NH2][Ti]([OH])([OH])[OH] that is used has NH₃(Ti) and O(Ti) in place of the named form's NH₂(Ti) and OH(Ti), since none was found that is clearly lower by ωB97M-V. Against eight measured equilibria, ωB97M-V's net reactions are 28 kJ/mol (109%) too favourable for the four in which HF replaces a borate's OH, and 6 (47%) off on average for the rest. Against the NBS tables (Wagman et al., J. Phys. Chem. Ref. Data 11, Suppl. 2, 1982), ωB97M-V in SMD hydrates a lone HF 14 kJ/mol (43%) too weakly, and a water 4 kJ/mol (16%) too strongly, which by itself makes the side with HF too high.", "smiles": "F + [OH][Ti]([OH])([OH])[NH][Ti]([OH])([OH])[OH] >> [NH2][Ti]([OH])([OH])[OH] + [OH][Ti]([OH])([OH])[F]", "free_energy_at_25_C_kJ_per_mol": {"ωB97M-V": -124.3, "PBE0-D3(BJ)": -119.4, "r²SCAN-D4": -127.7, "LC-ωPBE-D3(BJ)": -125.2, "CCSD(T)": -113.6, "ωB97M-V in C-PCM": -127.6}, "energy_without_thermal_terms_by_ωB97M-V_kJ_per_mol": -107.8}, "other_saddles_or_held_points": {"about": "These are the structures' own B3LYP-D4 energies, with no thermal terms, above the reactants' complex. None is on the paths above.", "list": [{"between": ["intermediate 1", "an intermediate with the bond whole, and a new group other than water on the metal"], "is_a_saddle": true, "energy_kJ_per_mol": 11.4, "changing_bonds_ang": ["Ti–F 3.38"]}, {"between": ["intermediate 2", "an intermediate with the bond whole, and a new group other than water on the metal"], "is_a_saddle": true, "energy_kJ_per_mol": 16.0, "changing_bonds_ang": ["O–H 1.27", "F–H 1.38", "O–H 1.05", "O–H 1.16"]}, {"between": ["the products' complex", "intermediate 1"], "is_a_saddle": true, "energy_kJ_per_mol": 22.5, "changing_bonds_ang": ["N–Ti 3.25"]}]}, "starts_in_the_search": 9638, "series": ["M(OH)₃–NHM(OH)₃, in which what changes is the element M", "Ti(OH)₂–NHTi(OH)₃, with OH or OOH on the centre, in which what changes is the number of OOH groups on the centre", "Ti(OH)₃–NHTi(OH)₃ with each etchant"], "structures_ang": {"the separate cluster": ["O -1.784 1.946 2.010", "Ti -0.697 1.406 0.672", "O -1.638 1.159 -0.832", "O 0.791 2.394 0.496", "N 0.000 -0.473 1.007", "Ti 0.756 -1.476 -0.692", "O 0.204 -3.247 -0.620", "O 2.405 -1.331 -0.642", "O 0.018 -0.562 -2.168", "H -1.512 2.512 2.752", "H -1.165 0.615 -1.519", "H 1.281 2.616 -0.314", "H 0.718 -0.446 1.741", "H 0.811 -3.989 -0.480", "H -0.771 -1.042 1.382", "H 0.583 -0.082 -2.792"], "the reactants' complex": ["O 1.617 1.658 0.280", "Ti -0.381 1.533 -0.479", "O -0.284 2.765 -1.569", "O -2.189 0.898 -0.646", "N 0.361 -0.149 -1.563", "Ti -0.054 -2.126 -0.918", "O 1.842 -2.087 -0.072", "O 0.202 -3.307 -2.044", "O -0.811 -2.703 0.704", "F 2.130 -0.416 1.705", "F 1.366 3.699 1.768", "O -1.976 -1.495 -1.577", "O -0.506 -0.063 1.611", "O -0.814 2.711 1.246", "H 0.048 3.210 1.544", "H 1.904 0.878 0.839", "H -2.781 1.423 -1.205", "H -0.008 -0.044 -2.515", "H 2.012 -1.396 0.681", "H -0.991 -3.626 0.935", "H 0.450 -0.221 1.804", "H 1.683 2.473 0.873", "H -2.189 -0.573 -1.205", "H -2.707 -2.082 -1.327", "H -0.868 -0.964 1.497", "H 2.602 -2.059 -0.675", "H 1.374 -0.035 -1.659", "H -1.031 2.099 1.969"], "saddle 1": ["O 0.208 -2.016 -0.818", "Ti 1.466 -0.744 -0.736", "O 0.783 0.267 -2.569", "O 2.851 -1.439 -1.760", "N 0.261 0.834 0.091", "Ti -1.251 0.418 1.521", "O -1.642 1.945 2.020", "O -2.985 -0.530 2.573", "O 0.041 -0.225 2.752", "F -1.513 -1.899 0.997", "F -1.573 1.046 -2.371", "O 3.099 1.274 -0.917", "O -2.528 0.238 -0.227", "O 2.121 -0.941 0.981", "H -2.948 -1.413 2.151", "H -0.501 -2.061 -0.088", "H 3.568 -0.901 -2.126", "H 0.909 1.456 0.582", "H -0.195 0.571 -2.557", "H -3.864 -0.165 2.385", "H 0.343 0.364 3.460", "H 0.908 -0.270 -3.366", "H 2.709 1.919 -1.527", "H 3.168 1.749 -0.073", "H -2.160 0.584 -1.124", "H -2.614 -0.726 -0.332", "H -0.156 1.413 -0.642", "H 1.496 -0.750 1.720"], "intermediate 1": ["O 1.001 1.775 2.254", "Ti -0.160 0.965 1.016", "O 0.377 -1.100 2.355", "O -0.689 2.189 0.023", "N 1.299 0.135 -0.239", "Ti 0.943 -1.689 -1.312", "O 2.315 -1.913 -2.218", "O -1.718 1.145 2.654", "O 1.251 -2.610 0.357", "F -0.384 -2.922 -1.852", "F -2.583 -0.378 -1.804", "O -1.590 -0.469 0.415", "O 0.235 2.294 -2.532", "O -0.187 -0.399 -2.580", "H 1.595 0.857 -0.901", "H 2.143 -2.950 0.519", "H 1.112 -0.904 2.956", "H 2.124 -0.055 0.338", "H -0.147 2.368 -1.620", "H -2.382 0.436 2.642", "H 0.750 -1.732 1.674", "H -1.353 1.153 3.553", "H -1.549 -1.386 0.722", "H -2.049 -0.446 -0.524", "H 1.164 2.728 2.198", "H -0.391 2.755 -3.110", "H 0.047 0.562 -2.642", "H -1.173 -0.407 -2.343"], "saddle 2": ["O -0.969 -0.323 -2.403", "Ti -0.875 1.266 -1.407", "O -2.521 1.293 -0.732", "O -0.829 2.855 -2.341", "N -0.057 1.040 0.453", "Ti 0.349 -0.893 1.406", "O -1.215 -1.229 1.869", "O 1.182 0.064 2.803", "O 0.433 -1.764 -0.576", "F 1.371 -2.455 1.795", "F 2.544 -0.373 -0.355", "O 1.268 1.189 -1.851", "O -3.532 -0.002 1.330", "O 4.029 -1.858 1.252", "H -0.675 1.482 1.138", "H -0.138 -1.377 -1.288", "H -1.655 3.342 -2.489", "H 0.830 1.546 0.517", "H -2.708 -0.507 1.571", "H -2.981 0.815 0.021", "H 1.351 -1.448 -0.785", "H 0.647 0.627 3.382", "H 1.487 1.018 -2.780", "H 1.849 0.573 -1.290", "H -1.849 -0.694 -2.574", "H -4.185 -0.677 1.090", "H 3.615 -1.240 0.602", "H 3.235 -2.269 1.643"], "intermediate 2": ["O -0.474 -1.716 -1.109", "Ti -0.918 -0.983 0.330", "O -2.565 -1.810 0.854", "O -1.527 0.734 -0.296", "N 0.999 -0.123 0.854", "Ti 1.158 1.943 0.436", "O 2.723 2.342 0.809", "O -0.965 1.460 -2.763", "O 1.431 1.329 -1.572", "F 0.216 2.221 2.069", "F 0.327 3.432 -0.368", "O -1.399 0.160 2.627", "O -0.074 -2.565 1.759", "O 1.963 -1.240 -2.118", "H -0.602 -3.379 1.750", "H 1.737 0.402 -1.778", "H -1.314 1.237 -1.851", "H 1.736 -0.643 0.370", "H 0.843 -2.845 1.608", "H -1.272 2.360 -2.944", "H 1.199 -0.243 1.850", "H 1.973 -1.407 -3.072", "H -1.033 -0.363 3.356", "H -0.828 0.958 2.570", "H -2.060 1.272 0.307", "H -2.924 -2.473 0.246", "H 1.053 -1.507 -1.811", "H 0.598 1.445 -2.110"], "saddle 3": ["O -2.417 -0.419 0.206", "Ti -1.114 -1.286 -0.708", "O 0.708 -2.197 -1.663", "O -0.305 -2.107 0.828", "N -0.309 0.330 -1.329", "Ti 0.637 1.716 1.424", "O 2.893 -1.026 -0.676", "O -2.452 3.182 -0.654", "O 1.207 2.535 2.744", "F 2.200 1.331 0.358", "F 0.141 3.094 0.202", "O 1.010 -0.280 2.154", "O -2.087 -2.307 -1.902", "O -1.207 1.287 1.804", "H 1.553 -1.787 -1.321", "H 3.249 -1.544 0.062", "H 0.331 -2.814 0.643", "H -0.751 1.246 -1.287", "H -1.821 -2.524 -2.808", "H -1.528 3.192 -0.325", "H 0.558 0.377 -1.860", "H -2.784 2.313 -0.382", "H 1.944 -0.541 2.131", "H 0.508 -1.008 1.663", "H -2.065 0.249 0.873", "H 2.636 -0.158 -0.280", "H 0.746 -2.129 -2.630", "H -1.480 1.275 2.732"], "the products' complex": ["O -1.336 2.694 1.733", "Ti -0.154 1.713 1.106", "O 1.309 2.881 0.824", "O 1.589 0.029 0.424", "N 0.737 1.080 3.052", "Ti -0.516 -2.626 -1.275", "O 0.639 -1.877 -2.613", "O -0.011 -2.195 0.283", "O -1.613 -0.813 -1.668", "F 0.215 -4.329 -1.503", "F -2.261 -3.309 -1.292", "O -1.219 -0.206 1.537", "O -0.725 1.449 -0.771", "O 1.431 0.726 -2.303", "H 0.049 0.671 3.689", "H -2.535 -0.875 -1.377", "H 1.758 0.268 -0.514", "H 1.463 0.375 2.899", "H -1.259 0.068 -1.301", "H 1.218 3.801 1.112", "H -2.138 -0.164 1.234", "H 0.634 1.119 -1.875", "H 1.179 1.861 3.544", "H -0.822 -1.006 1.082", "H 1.134 -0.844 0.365", "H -1.354 2.112 -1.093", "H 1.153 -0.206 -2.492", "H 1.435 -2.395 -2.807"]}, "run_times": ["search by a learned potential (OrbMol-v2) plus a model of solvation (28 atoms): 695 s on 32 vCPUs (Intel Xeon).", "convergence of saddles, with the descents to their ends, by B3LYP-D4 in C-PCM water, in PySCF, 10 runs (28 atoms): 787 to 1,560 s each on 16 vCPUs (AMD EPYC, Intel Xeon).", "relaxation of the lowest candidates by B3LYP-D4 in C-PCM water, in PySCF, 9 runs (28 atoms): 379 to 1,011 s each on 16 vCPUs (AMD EPYC, Intel Xeon).", "search by a learned potential (OrbMol-v2) plus a model of solvation, 9 runs (10 to 28 atoms): 38 to 2,205 s each on 16 vCPUs (AMD EPYC, Intel Xeon).", "vibrations by B3LYP-D4 in C-PCM water, in PySCF, 7 runs (28 atoms): 831 to 1,545 s each on 32 vCPUs (AMD EPYC, Intel Xeon).", "def2-TZVPD single points in PySCF, in four functionals in SMD water, and in ωB97M-V also in C-PCM and a vacuum, 17 runs (28 atoms): 938 to 1,759 s each on 8 vCPUs (AMD EPYC, Intel Xeon).", "relaxation of the lowest candidates by B3LYP-D4 in C-PCM water, in PySCF, 2 runs (16 atoms): 279 to 288 s each on 8 vCPUs (AMD EPYC).", "vibrations by B3LYP-D4 in C-PCM water, in PySCF, 2 runs (16 atoms): 328 to 346 s each on 16 vCPUs (AMD EPYC).", "def2-TZVPD single points in PySCF, in four functionals in SMD water, and in ωB97M-V also in C-PCM and a vacuum, 7 runs (2 to 16 atoms): 11 to 604 s each on 4 vCPUs (AMD EPYC, Intel Xeon).", "relaxation of the lowest candidates by B3LYP-D4 in C-PCM water, in PySCF, 7 runs (2 to 12 atoms): 12 to 130 s each on 4 vCPUs (AMD EPYC, Intel Xeon).", "vibrations by B3LYP-D4 in C-PCM water, in PySCF, 6 runs (2 to 12 atoms): 7 to 189 s each on 4 vCPUs (AMD EPYC, Intel Xeon).", "search by a learned potential (OrbMol-v2) plus a model of solvation, 3 runs (2 to 10 atoms): 11 to 238 s each on 4 vCPUs (AMD EPYC)."]}